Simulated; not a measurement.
{"formula": "Sc4ZrNi5", "space_group": "P4/mmm", "property": "optical response and colour of a metal", "method": {"name": "r²SCAN", "program": "dft", "known_error": "In our tests on 21 metals, its reflectance near 633 nm missed the measured one by 4 percentage points in the median, but by 19 to 28 in copper, TiN and AuAl₂, and in an earlier test by 38 in VN."}, "notes": ["The spectrum is that of independent particles, without local fields or spin–orbit coupling. The free electrons' damping isn't calculated, but taken as 0.1 eV. The transitions between bands are smeared by 0.1 eV, and their lifetimes, which would smooth peaks and dips, are left out.", "A reflectance is a flat surface's at normal incidence, and the colour is that of its mirror reflection in daylight. They and ε are means over polarisations. The film is free-standing and has that mean ε, and the sunlight is AM1.5G. The sphere is far smaller than the wavelength, and a value for a range is a mean over photon energy. The dip is the lowest clear local minimum from 390 to 750 nm, and its place is only rough.", "The lowest plasmon is taken as the first energy at which ε₁ rises through zero with an ε₂ under 2, or under 5 if that zero is sharp. The strongest peak of energy loss can lie far higher. Over 8 eV ε₁ often grazes zero, so the plasmon can be many eV wide, and another zero could have counted. Its energy hasn't been tested against measurement."], "structure": {"cell": {"a": 3.162, "c": 15.798}, "sites": [["Sc", "2g", 0, 0, 0.2037], ["Sc", "2g", 0, 0, 0.401], ["Zr", "1a", 0, 0, 0], ["Ni", "1d", 0.5, 0.5, 0.5], ["Ni", "2h", 0.5, 0.5, 0.0964], ["Ni", "2h", 0.5, 0.5, 0.3017]], "relaxed_in": "r²SCAN", "starting_structure": "a calculated one from the Alexandria database"}, "values": {"unscreened_plasma_energy_of_free_electrons_eV": 5.55, "least_unscreened_plasma_energy_over_polarisations_eV": 5.22, "polarisation_of_plasmon_and_onset": "none, as they are those of the mean ε", "lowest_plasmon_eV": 13.39, "interband_onset_eV": null, "reflectance_percent": {"450 nm": 38, "550 nm": 38, "633 nm": 38, "650 nm": 39}, "permittivity_at_633_nm": {"ε1": 0.76, "ε2": 8.5}, "dip_in_reflectance": {"wavelength_nm": 480, "reflectance_percent": 36}, "interband_ε2": {"0.5 eV": 29, "0.75 eV": 17, "1 eV": 16, "1.25 eV": 11, "1.5 eV": 7.5, "2 eV": 8.4, "3 eV": 12, "5 eV": 11}, "colour_CIELAB": {"L*": 68, "a*": 1, "b*": 0, "C*": 1}, "sunlight_absorbed_by_an_opaque_piece_percent": 42, "daylight_through_a_10_nm_film_percent": 42, "width_of_hyperbolic_range_eV": 0.0, "absorption_of_a_small_sphere_in_water_um2_per_um3": {"400 to 700 nm": 18, "700 to 1350 nm": 9.6}, "mean_interband_ε2_from_800_to_2500_nm": 15}, "ground_state": {"method": "r²SCAN", "program": "dft", "energy_above_hull_meV_per_atom": 28, "magnetic_order": "none"}, "notes_on_the_results": {"notes": ["The free electrons' plasma energy is 5.55 eV (5.7 across c and 5.2 along c). The mean ε₁ first rises through zero at 1.91 eV, but with an ε₂ of 8.2 that is too damped to count as a plasmon. The lowest zero that is sharp, or has little loss, is the plasmon at 13.39 eV.", "Up to 8 eV, the mean ε₂ of the transitions between bands has local peaks of 14 at 3.6 eV and 5.0 at 7.1 eV. It is already over 1 at 0.3 eV, the lowest energy that is looked at, so no onset is given. A clear window, in which it stays under 1 just above the plasmon, is looked for only where the plasmon lies under 5 eV.", "Between 0.5 and 5 eV, a small sphere of it in water absorbs with its most prominent peak at 1.78 eV, where its cross-section for each volume is 23 μm² per μm³ and ε is −2.5 + 7.9i for the polarisation that absorbs most. By 5 eV that cross-section has risen further, to 48. The sphere's plasmon needs ε₁ near −3.5 and a small ε₂.", "From 4.28 eV to 4.56 eV, ε₁ is negative for one polarisation and positive for another. But to count as hyperbolic it has to be larger in size than ε₂ in both, and no such range is 0.05 eV wide. Within that stretch it comes nearest at 4.46 eV, where ε is 0.41 + 12i across c and −0.42 + 12i along c."]}, "run_times": {"this_property": ["r²SCAN single point with independent-particle optics (10 atoms, 392 k-points, 176 bands, k·p interpolation between the k-points): 2.1 min on 4 vCPUs (AMD EPYC)."]}}